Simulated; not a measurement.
{"series": "HfO2 with n Sr on cation sites and n anion vacancies, in a cell of 32 formula units, as a (111) film at -2% strain", "what_changes": "the number n", "about": "These values are gathered from the members' own records, and the series may have further members that aren't given here. A pair of members is compared in the methods that have both. The methods disagree on it if two put it in opposite orders, each by more than any stated margin, and it's otherwise too close to tell if one is within that margin. Signs are counted likewise. A percentage is null where the mean size is within the margin. Agreement between methods doesn't show that they're right.", "quantities": [{"quantity": "the monoclinic (P2₁/c) phase's energy over that of the polar phase in the film's named orientation, in meV per formula unit"}, {"quantity": "the best-oriented polar phase's energy over that of the polar phase in the film's named orientation, in meV per formula unit"}, {"quantity": "the polar phase's gap, in eV", "methods_and_checks": ["DFT, from structures that the learned potential PET-MAD proposed. Each semilocal functional has its own relaxations, and any other method is a single point on those of r²SCAN+rVV10. A film is a bulk cell, strained from its own composition's stress-free polar phase. The gap counts a defect's level. The nearest checks against measurements follow. The HSE06 gap, against a film of Hf0.5Zr0.5O2: 6% too high on 1 value (mark 10%). This met our marks."], "agreement": {"margin": 0.03, "all methods": {"on_each_pair's_order": {"agree": 3, "disagree": 0}}}}, {"quantity": "the barrier to uniform reversal by the tetragonal structure, in meV per formula unit"}, {"quantity": "the barrier to uniform reversal across the cation planes, in meV per formula unit"}, {"quantity": "the barrier on the lowest free path found, in meV per formula unit"}, {"quantity": "the polarisation that reverses by the tetragonal structure, in μC/cm²", "methods_and_checks": ["DFT, from structures that the learned potential PET-MAD proposed. Each semilocal functional has its own relaxations, and any other method is a single point on those of r²SCAN+rVV10. A film is a bulk cell, strained from its own composition's stress-free polar phase. The nearest checks against measurements follow, for r²SCAN+rVV10. The polarisation by the tetragonal route, against spontaneous ones inferred from Y-doped HfO2 films: 12% off on 3 values (mark 20%). This met our marks. That polarisation, against √3 times the remanent one of (111) HfO2 films with Ce, Y or Zr: 2.1 times as large on 5 values (mark 20%); the changes are 46% off; 2 of 2 go the right way. This missed our marks. A remanent value counts only the part of a film that is polar and switches."], "agreement": {"margin": 0.3, "all methods": {"on_each_pair's_order": {"agree": 1, "disagree": 0}}}}, {"quantity": "the polarisation that reverses across the cation planes, in μC/cm²", "methods_and_checks": ["DFT, from structures that the learned potential PET-MAD proposed. Each semilocal functional has its own relaxations, and any other method is a single point on those of r²SCAN+rVV10. A film is a bulk cell, strained from its own composition's stress-free polar phase. The nearest checks against measurements follow, for r²SCAN+rVV10. The polarisation by the tetragonal route, against spontaneous ones inferred from Y-doped HfO2 films: 12% off on 3 values (mark 20%). This met our marks. That polarisation, against √3 times the remanent one of (111) HfO2 films with Ce, Y or Zr: 2.1 times as large on 5 values (mark 20%); the changes are 46% off; 2 of 2 go the right way. This missed our marks. A remanent value counts only the part of a film that is polar and switches."], "agreement": {"margin": 0.3, "all methods": {"on_each_pair's_order": {"agree": 3, "disagree": 0}}}}]}